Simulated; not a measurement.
{"formula": "BaInGaF6", "space_group": "P3m1", "property": "electric field gradients and quadrupole couplings", "method": {"name": "r²SCAN", "program": "dft", "known_error": "In our tests on 74 crystals, 83 quadrupole couplings of various elements lay typically 10% from the measured ones, and within 25% four times in five, though small ones can be far off."}, "notes": ["The gradients are for atoms at rest. Vzz is the tensor's principal value of largest size. A coupling is the size of eQVzz/h, for the isotope's tabulated quadrupole moment Q (Stone, IAEA, INDC(NDS)-0833, 2021). A site's number counts its element's sites in the structure's order.", "Spin–orbit coupling is left out, which can move the gradients at and beside In. In our tests it moved some heavy elements' by next to nothing, and Bi's in Bi₂Se₃ by over half.", "The remaining notes are on the crystal's structure and ground state.", "The gap of a halide in r²SCAN is typically 25 to 35% too narrow, by our tests."], "values": {"sites": {"Ba": {"Vzz_1e21_V_per_m2": -0.32, "asymmetry": 0.0, "isotope": "137Ba", "quadrupole_coupling_size_MHz": 1.81, "highest_NQR_line_MHz": 0.905}, "In": {"Vzz_1e21_V_per_m2": -1.29, "asymmetry": 0.0, "isotope": "115In", "quadrupole_coupling_size_MHz": 24.1, "highest_NQR_line_MHz": 4.01}, "Ga": {"Vzz_1e21_V_per_m2": 1.78, "asymmetry": 0.0, "Vzz_axis": "along c", "isotope": "69Ga", "quadrupole_coupling_size_MHz": 7.35, "highest_NQR_line_MHz": 3.68}, "F1": {"Vzz_1e21_V_per_m2": 6.81, "asymmetry": 0.28}, "F2": {"Vzz_1e21_V_per_m2": 8.37, "asymmetry": 0.08}}}, "structure": {"cell": {"a": 5.736, "c": 4.709}, "sites": [["Ba", "1a", 0, 0, 0], ["In", "1b", "1/3", "2/3", 0.4682], ["Ga", "1c", "2/3", "1/3", 0.6732], ["F", "3d", 0.5093, 0.4907, 0.9032], ["F", "3d", 0.8302, 0.1698, 0.4653]], "relaxed_in": "r²SCAN", "starting_structure": "a calculated one from the Alexandria database"}, "ground_state": {"method": "r²SCAN", "program": "dft", "energy_above_hull_meV_per_atom": 43, "magnetic_order": "none"}, "notes_on_the_results": {"notes": ["By Löwdin's projections, Ga's p orbital along the axis of Vzz holds 0.36 electrons, and the two across it 0.40 each on average. These counts move charge from anions to cations, so they compare only between sites with like neighbours, and to about 0.03 electron. In our tests an imbalance of under 0.2 electron followed the gradient poorly."]}, "run_times": {"this_property": ["r²SCAN single point with electric field gradients (9 atoms, 384 k-points): 14 s on 4 vCPUs (AMD EPYC).", "r²SCAN single point (9 atoms, 384 k-points): 19 s on 4 vCPUs (AMD EPYC).", "Together these used 2.2 vCPU-minutes."]}}